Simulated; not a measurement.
{"step": "Sc(N(CH3)2)* → Sc(CH3NCH2)* + H*", "face": "Al₃Sc(111)", "about": "Part of a network of reactions for the thermal atomic layer deposition of Al3Sc on itself. The slab was cut from the crystal at rev-vdW-DF2's lattice (a = 4.094 Å), and is 7.3 Å thick, with its lowest 50% of atoms held and Al and Sc outermost. In rev-vdW-DF2 it had the lowest surface energy of 9 endings of 5 low-index faces that aren't polar, each in its smallest cell, at chemical potentials midway between those of the film's equilibria with its two neighbouring solids. In rev-vdW-DF2's tests of this slab with Cl, CO and an adatom, a finer k-mesh than the energies' moved an energy of adsorption by up to 0.03 eV (2.3%), a wider cell (where the site was the same) by 0.04 eV (2.8%), and more held layers by 0.11 eV (7.6%), where the percentages are of those energies' mean size.", "method": "Plane-wave PAW DFT in our DFT code. rev-vdW-DF2 made the structures and vibrations, from starts that learned potentials proposed, and r²SCAN+rVV10, optB88-vdW and RPBE are single points on those structures. optB88-vdW is close kin to rev-vdW-DF2, so their agreement shows little, and RPBE has no dispersion, so it binds large fragments too weakly. A star marks what is adsorbed. Each fragment is alone in its cell on a clean face, where a film that grows is crowded and rough. Energies are electronic, with no zero-point energy unless they say so. The slab is Al48Sc16, with its lowest 32 atoms held, in a cell of 1.16 nm² by 27.5 Å, with a dipole correction. Its k-mesh is 2×2 shifted for structures and 3×3 shifted for energies, which are extrapolated from a Gaussian smearing of 0.2 eV. Each energy had a search for lower electronic states. rev-vdW-DF2's also tested for a magnet, and the other methods have spin only where it found one. Wavenumbers are with the slab held still, so by the reduced mass the stretch of a bond to one of its atoms is too low, by up to about half where that atom is much the lighter. Reactants and products are each at their lowest found, and apart, from runs that aren't among those timed here. Atoms count as bonded within 1.22 times the sum of their covalent radii plus 0.1 Å, and hollows of different stacking aren't told apart.", "search": "The learned potential PET-MAD began 18 scans and 40 guesses with the bonds half made, and refined the lowest, which it also tried at 24 other places. Another learned potential climbed from 32 copies of the lowest tops. DFT tried 4 of the lowest paths, and a lower one may exist. Moves between sites and conformers are taken to be faster than the step. One calculator jumped between all these structures, which is the likely cause of any warning on its trajectory's energy.", "known_errors": ["Against 15 barriers of small molecules on Ru, Rh, Ir and NiAl, derived from measurements (three are those of functionals that match molecular beams, one of them RPBE), the mean absolute error was 0.41 eV (46% of the mean size) in rev-vdW-DF2, 0.50 (55%) in r²SCAN+rVV10, 0.35 (39%) in optB88-vdW and 0.16 (18%) in RPBE. On average rev-vdW-DF2 put the 7 from the gas 0.56 eV (77%) too low, the 5 splittings on the surface 0.29 eV (31%) too low and the 3 recombinations 0.28 eV (22%) too high. In rev-vdW-DF2, 29 differences between them of over 0.2 eV (0.87 on average) were 58% off, and 86% had the right sign. So rev-vdW-DF2 missed our pass mark (0.2 eV and 25%, with differences under 50% off and 85% right in sign). RPBE met it. Trends between faces are barely tested. No measured case had a halogen, a precursor or a large ligand, or was on Mo or a silicide.", "In all 26 whole reactions that were checked against tabulated enthalpies (of metal halides, carbonyls and RuO₄), all four methods put the way from the gaseous precursor to the film too far uphill, by a mean 1.6 to 1.9 eV a molecule (47% to 57% of the mean size). Their spread doesn't show this error, and how it's shared among the steps is unknown.", "A random 162 steps were searched again on PET-MAD alone, about three times as hard and from another seed. In rev-vdW-DF2 its top was over 0.1 eV lower (about 14% of a typical barrier) in 24, and that much higher in 11. Only 10 of the lower ones were converged saddles that lead to the products, and those were at most 0.5 eV lower.", "As a test of the program alone, VASP made r²SCAN+rVV10 single points on the same structures for 1099 steps of smaller fragments without spin. Its barriers differed from our DFT code's by a mean 0.004 eV (0.6% of their mean size), and by at most 0.03."], "outcome": "The top is a saddle that was converged on DFT's forces, with a negative curvature along its mode. DFT relaxations from its two sides gave the structures before and after it. Those could stop at 0.05 eV/Å, so either may be a shelf and no true minimum.", "top_above_the_reactants_eV": {"rev-vdW-DF2": 0.9, "r²SCAN+rVV10": 1.02, "optB88-vdW": 0.91, "RPBE": 0.99, "range": "0.12 eV, 13% of their mean size (0.12 eV without RPBE)"}, "reaction_energy_eV": {"rev-vdW-DF2": 0.01, "r²SCAN+rVV10": 0.04, "optB88-vdW": 0.01, "RPBE": 0.17, "range": "0.16 eV, of values near zero (0.03 eV without RPBE)", "signs": "too near zero to tell"}, "rates": {"about": "By transition-state theory, at kT/h over the highest in free energy of the top and the two sides, with no tunnelling, diffusion or count of equivalent paths. Where two fragments meet, a constant is per site, and is to be multiplied by both coverages. The adsorbate's atoms vibrate harmonically on a rigid slab, with imaginary modes and those under 50 cm⁻¹ raised to that, which understates the entropy of what is loosely bound.", "°C": [200, 300, 400], "forward": {"rev-vdW-DF2_zero_point_change_to_the_top_eV": -0.16, "rev-vdW-DF2_prefactor_over_the_top_at_300_°C_per_s": "5.0e+12", "log10_rate_constant_per_s": {"rev-vdW-DF2": [4.7, 6.2, 7.2], "r²SCAN+rVV10": [3.5, 5.2, 6.4], "optB88-vdW": [4.6, 6.1, 7.1], "RPBE": [3.8, 5.4, 6.6], "range": [1.2, 1.0, 0.8], "range_without_RPBE": [1.2, 1.0, 0.8]}}, "backward": {"rev-vdW-DF2_zero_point_change_to_the_top_eV": -0.02, "rev-vdW-DF2_prefactor_over_the_top_at_300_°C_per_s": "6.0e+12", "log10_rate_constant_per_s": {"rev-vdW-DF2": [3.4, 5.1, 6.3], "r²SCAN+rVV10": [2.5, 4.3, 5.6], "optB88-vdW": [3.2, 5.0, 6.2], "RPBE": [4.2, 5.7, 6.8], "range": [1.7, 1.4, 1.2], "range_without_RPBE": [0.9, 0.8, 0.7]}}}, "in_rev-vdW-DF2": {"apart": {"Sc(N(CH3)2)*": "Sc to 3 Al and 1 Sc; N to 1 Sc", "Sc(CH3NCH2)*": "Sc to 3 Al and 1 Sc; C to 1 Al and 1 Sc; N to 1 Sc", "H*": "H to 2 Al and 1 Sc"}, "along_the_path": {"before": {"eV_against_the_top_on_the_structures_mesh": -0.85, "parting_C2–H4_Å": 1.11, "bonded": "Sc to 3 Al and 1 Sc; N to 1 Sc"}, "top": {"eV_against_the_top_on_the_structures_mesh": 0.0, "parting_C2–H4_Å": 1.86, "bonded": "Sc to 3 Al and 1 Sc; C to 1 Sc; H to 1 Al and 1 Sc; N to 1 Sc"}, "after": {"eV_against_the_top_on_the_structures_mesh": -0.18, "parting_C2–H4_Å": 2.65, "bonded": "Sc to 3 Al and 1 Sc; C to 1 Sc; H to 2 Al and 1 Sc; N to 1 Sc"}}, "at_the_top": {"bonds_to_the_slab_Å": {"Sc1–Al(s)": [2.71, 2.72, 2.92], "Sc1–Sc(s)": [3.33], "C2–Sc(s)": [2.53], "H4–Al(s)": [1.81], "H4–Sc(s)": [1.97], "N6–Sc(s)": [2.47]}, "own_bonds_Å": {"Sc1–N6": 2.1, "C2–N6": 1.37, "N6–C7": 1.47}, "bader_charge_e": -0.03, "bader_charges_e": {"Sc1": 1.2, "C2": 0.29, "N6": -1.25, "C7": 0.27}, "work_function_eV": {"clean": 4.43, "with_it": 3.38}, "d_band_centre_of_the_bonded_atoms_when_clean_eV": 1.95, "largest_move_of_a_slab_atom_Å": 0.4, "wavenumbers_cm-1": "175i 84 97 140 151 208 215 247 281 321 357 424 499 696 900 972 1066 1069 1203 1210 1256 1389 1396 1428 1453 2853 2912 2949 2985 3084", "structure_Å": "Sc1 0.00 0.00 1.89; C2 3.07 -0.84 2.61; H3 3.65 -1.54 3.23; H4 4.22 -1.19 1.19; H5 3.42 0.19 2.59; N6 1.72 -1.03 2.51; C7 1.20 -2.24 3.17; H8 1.31 -2.16 4.27; H9 0.13 -2.39 2.92; H10 1.71 -3.16 2.83; Sc(s) 2.53 -1.34 0.19; Al(s) -0.37 -1.63 -0.24; Al(s) -1.87 1.16 -0.03; Al(s) 1.25 1.25 -0.18; Al(s) 5.50 -1.44 -0.06"}}, "run_times": ["a search for a fragment's poses with the learned potential PET-MAD (74 atoms): 647 s on 16 vCPUs (AMD EPYC).", "a search for a step's saddles with the learned potential PET-MAD (74 atoms): 1,599 s on 16 vCPUs (AMD EPYC).", "rev-vdW-DF2 search for a saddle and its ends in our DFT code, with the learned potential PET-MAD choosing the steps, 2 runs (74 atoms): 763 to 767 s each on 16 vCPUs (AMD EPYC, Intel Xeon).", "rev-vdW-DF2 relaxation of a slab in our DFT code (64 atoms): 17 s on 16 vCPUs (AMD EPYC).", "rev-vdW-DF2 single point on a slab in our DFT code, with a search for lower electronic states, 3 runs (64 to 74 atoms): 16 to 268 s each on 16 vCPUs (AMD EPYC).", "r²SCAN+rVV10 single point on a slab in our DFT code, with a search for lower electronic states, 2 runs (64 to 74 atoms): 87 to 104 s each on 16 vCPUs (AMD EPYC).", "optB88-vdW single point on a slab in our DFT code, with a search for lower electronic states, 2 runs (64 to 74 atoms): 23 to 42 s each on 16 vCPUs (AMD EPYC).", "RPBE single point on a slab in our DFT code, with a search for lower electronic states, 2 runs (64 to 74 atoms): 19 to 42 s each on 16 vCPUs (AMD EPYC).", "searches for saddles and their ends with a learned potential, and not DFT (74 atoms): 9 s on one shared H100.", "rev-vdW-DF2 force constants of an adsorbate by finite differences in our DFT code, 2 runs (74 atoms): 332 to 476 s each on 16 vCPUs (AMD EPYC)."]}